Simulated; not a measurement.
{"formula": "CsKC2", "space_group": "Pnma", "property": "refractive index and optical absorption", "method": {"name": "r²SCAN by independent particles, moved to HSE06's gap, without excitons, local fields, phonons or spin–orbit coupling", "program": "dft", "known_error": "In our tests on 54 crystals with direct gaps over 1.2 eV, it missed the refractive index measured below the gap by 3% on average, while Abbe numbers were about a quarter too high, and absorption near the edge was often only half the measured."}, "notes": ["Local fields, which are strong in a molecule or a molecular ion, would lower the index most along its bonds, and can halve the birefringence.", "Coordinates of k are in the reciprocal axes of the conventional cell.", "The remaining notes are on the crystal's structure and ground state.", "The gap in r²SCAN is typically 20 to 30% too narrow, by our tests."], "values": {"refractive_index_at_long_wavelengths": 1.7, "electronic_permittivity": 2.89, "refractive_index_at_589_nm": 1.73, "refractive_index_at_589_nm_by_polarisation": {"along a": 1.67, "along b": 1.85, "along c": 1.67}, "birefringence_at_long_wavelengths": 0.16, "birefringence_at_589_nm": 0.181, "abbe_number": 28, "onset_of_direct_absorption_at_1_per_μm_eV": 5.01, "onset_above_band_gap_eV": 0.27, "onset_of_direct_absorption_at_10_per_μm_eV": 5.52, "direct_absorption_at_589_nm_per_μm": 0, "efficiency_of_an_ideal_solar_cell_0.5_μm_thick_by_direct_absorption_percent": 0.0}, "structure": {"cell": {"a": 8.251, "b": 5.966, "c": 8.858}, "sites": [["Cs", "4c", 0.0155, 0.25, 0.183], ["K", "4c", 0.1392, 0.25, 0.5948], ["C", "8d", 0.2203, 0.6445, 0.4027]], "relaxed_in": "r²SCAN", "starting_structure": "a calculated one from the Materials Project"}, "ground_state": {"method": "r²SCAN", "program": "dft", "energy_above_hull_meV_per_atom": 189, "magnetic_order": "none"}, "notes_on_the_results": {"notes": ["Every transition is moved up by 0.88 eV, which makes the least direct gap 4.76 eV, as in HSE06. That is also its band gap, to within 0.02 eV.", "The transition across r²SCAN's least direct gap, at a point near k = (0.04, 0.46, 0.29), is weak: its Kane energy 2|p|²/m is 0.03 eV, as a mean over polarisations. Several states lie at each end, and the Kane energy is summed over those at one end. The first transition at that point whose mean Kane energy is 1 eV or more lies 0.76 eV higher.", "The polarisations' onsets lie close together: their spread, from where one reaches 1 per μm to where all do, is 0.04 eV.", "Up to 12 eV, the mean ε₂, smoothed by 0.1 eV, has peaks of 3.6 at 6.0 eV, 3.5 at 6.7 eV, 3.6 at 8.1 eV and 2.8 at 8.7 eV.", "The onsets share the error of HSE06's gap. In our tests on crystals other than halides to which it gave 4 to 6 eV, HSE06 missed 14 measured band gaps by 0.4 eV on average, nearly always too narrow, and 28 edges of absorption by as much, either way."]}, "run_times": {"this_property": ["HSE06 single point with band energies (16 atoms, 16 k-points, bands at 2 k-points): 18 s on 16 vCPUs (AMD EPYC).", "r²SCAN single point with independent-particle optics (16 atoms, 54 k-points, 130 bands, k·p interpolation between the k-points): 52 s on 4 vCPUs (AMD EPYC).", "r²SCAN single point with independent-particle optics (16 atoms, 54 k-points, 1 k-point for the optics, 39 empty bands): 22 s on 4 vCPUs (AMD EPYC).", "Together these used 9.7 vCPU-minutes."]}}